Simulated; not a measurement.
{"formula": "ZrB12", "space_group": "Fm-3m", "property": "the elastic constants, and the bulk, shear and Young's moduli", "method": {"name": "small strains, starting from the crystal as relaxed in r²SCAN", "program": "VASP 6.6.1", "run_in": "r²SCAN", "as_run": ["VASP strained the relaxed crystal, in r²SCAN."], "in_general": "The cell is strained slightly along each independent direction, its atoms are relaxed, and the elastic constants are read from the stresses, in the ground state's own method and magnetic order. The moduli are Hill's means for a dense polycrystal at 0 K. They say how a perfect crystal gives at first, and nothing of when it yields or breaks. Our DFT code, VASP or ABINIT gives the forces and stresses, and our own scripts fit the constants to them. Outside our DFT code they also relax the atoms, and they correct VASP's stress for its cutoff."}, "notes": ["VASP strained the relaxed crystal, in r²SCAN."], "values": {"bulk_modulus_in_GPa": 239, "shear_modulus_in_GPa": 217, "Young's_modulus_in_GPa": 499}, "structure": {"cell": {"a": 7.392}, "sites": [["Zr", "4a", 0, 0, 0], ["B", "48i", 0.5, 0.1696, 0.1696]], "relaxed_in": "r²SCAN", "starting_structure": "a measured one from the Crystallography Open Database"}, "notes_on_the_results": {"notes": ["Elastic constants in GPa (atoms relaxed under strains of about 2%): C₁₁ = 449, C₁₂ = 134, C₄₄ = 268.", "A polycrystal, by Hill's mean: bulk modulus 239 GPa, shear modulus 217 GPa, Young's modulus 499 GPa, Poisson's ratio 0.15."]}, "run_times": {"this_calculation": ["The learned potential PET-OMat, finite-difference Hessian to precondition DFT's relaxation, 2 runs (13 atoms): 12 to 13 s each on 4 vCPUs (AMD EPYC).", "VASP, r²SCAN relaxation in a fixed cell for the elastic constants, 2 runs (13 atoms, 11×11×11 k-mesh, 3 steps): 4.7 to 7.0 min each on 16 vCPUs.", "Together these used 3.1 vCPU-hours."]}}